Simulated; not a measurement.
{"formula": "Y2Mg2Zn15", "space_group": "R-3m", "property": "electric field gradients and quadrupole couplings", "method": {"name": "r²SCAN", "program": "dft", "known_error": "In our tests on 74 crystals, 83 quadrupole couplings of various elements lay typically 10% from the measured ones, and within 25% four times in five, though small ones can be far off."}, "notes": ["The gradients are for atoms at rest. Vzz is the tensor's principal value of largest size. A coupling is the size of eQVzz/h, for the isotope's tabulated quadrupole moment Q (Stone, IAEA, INDC(NDS)-0833, 2021). A site's number counts its element's sites in the structure's order."], "caution": "Some of these results are doubtful; see the notes after them.", "structure": {"cell": {"a": 8.967, "c": 13.132}, "sites": [["Y", "6c", 0, 0, 0.3424], ["Mg", "6c", 0, 0, 0.1039], ["Zn", "9d", 0.5, 0, 0.5], ["Zn", "18f", 0.2963, 0, 0], ["Zn", "18h", 0.1615, 0.8385, 0.4849]], "relaxed_in": "r²SCAN", "starting_structure": "a calculated one from the Alexandria database"}, "values": {"sites": {"Y": {"Vzz_1e21_V_per_m2": null}, "Mg": {"Vzz_1e21_V_per_m2": -0.05, "asymmetry": 0.0, "isotope": "25Mg", "quadrupole_coupling_size_MHz": 0.219, "highest_NQR_line_MHz": 0.066}, "Zn1": {"Vzz_1e21_V_per_m2": 0.69, "asymmetry": 0.66, "Vzz_axis": "at right angles to c", "isotope": "67Zn", "quadrupole_coupling_size_MHz": 2.04, "highest_NQR_line_MHz": 0.571}, "Zn2": {"Vzz_1e21_V_per_m2": -2.29, "asymmetry": 0.5, "Vzz_axis": "at 47° to its shortest bond (to Zn)", "isotope": "67Zn", "quadrupole_coupling_size_MHz": 6.75, "highest_NQR_line_MHz": 1.94}, "Zn3": {"Vzz_1e21_V_per_m2": 1.68, "asymmetry": 0.45, "Vzz_axis": "at 86° to its shortest bond (to Zn)", "isotope": "67Zn", "quadrupole_coupling_size_MHz": 4.97, "highest_NQR_line_MHz": 1.44}}}, "ground_state": {"method": "r²SCAN", "program": "dft", "energy_above_hull_meV_per_atom": 12, "magnetic_order": "none"}, "notes_on_the_results": {"notes": ["In 10²¹ V/m², Vzz comes out as +0.08 (asymmetry 0.00) at Y. That isn't given as a value, since it changes much with the k-points.", "At Zn1, a coarser mesh of k-points changes the gradient by 16%.", "At Mg, a coarser mesh of k-points may change the gradient by up to a quarter, or by 0.04 × 10²¹ V/m² where it is small."]}, "run_times": {"this_property": ["r²SCAN single point with electric field gradients, 2 runs (19 atoms): 13 s (400 k-points) and 22 s (720 k-points) on 16 vCPUs (AMD EPYC)."]}}